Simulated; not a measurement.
{"formula": "Ca2AuZnSn2", "space_group": "P-6m2", "property": "plasma frequency and Fermi velocity", "method": {"name": "r²SCAN", "program": "The DFT code and BoltzTraP2 26.3.1", "known_error": "In our tests on 28 metals, its plasma frequencies missed the measured ones by 13% in the median and were mostly too high, most of all in the magnets Fe and FeSn, at 1.7 and 2.6 times the measured."}, "notes": ["BoltzTraP2 interpolated the bands from 120 irreducible k-points. The sums over the Fermi surface are at 300 K, without spin–orbit coupling. The plasma frequency is Drude's, unscreened. All electrons are taken to have one mean free path λ, which isn't calculated. Correlations that make electrons heavier are left out."], "values": {"plasma_frequency_eV": 3.82, "rms_fermi_velocity_1e5_m_per_s": 5.13, "resistivity_times_mean_free_path_1e-16_ohm_m2": 20.3, "lowest_plasma_frequency_eV": 3.65, "highest_plasma_frequency_eV": 4.13, "resistivity_times_mean_free_path_along_best_axis_1e-16_ohm_m2": 15.5, "resistivity_times_mean_free_path_along_worst_axis_1e-16_ohm_m2": 23.9}, "structure": {"cell": {"a": 4.639, "c": 8.021}, "sites": [["Ca", "2g", 0, 0, 0.2426], ["Au", "1c", "1/3", "2/3", 0], ["Zn", "1f", "2/3", "1/3", 0.5], ["Sn", "1d", "1/3", "2/3", 0.5], ["Sn", "1e", "2/3", "1/3", 0]], "relaxed_in": "r²SCAN", "starting_structure": "a calculated one from the Open Quantum Materials Database"}, "ground_state": {"method": "r²SCAN", "program": "dft", "energy_above_hull_meV_per_atom": 60, "magnetic_order": "none"}, "notes_on_the_results": {"notes": ["The plasma frequency is 3.65 eV in the ab plane and 4.13 along c, with a root mean square of 3.82. On their own k-mesh, these sums have 0.53 states per eV and atom at the Fermi level.", "The resistivity times λ is 23.9 × 10⁻¹⁶ Ω m² in the ab plane and 15.5 along c, with a harmonic mean of 20.3."]}, "run_times": {"this_property": ["r²SCAN single point with band energies, 2 runs (6 atoms, 405 k-points): 13 s (bands at 56 k-points) and 20 s (bands at 120 k-points) on 4 vCPUs (AMD EPYC).", "r²SCAN single point with band energies (6 atoms, 405 k-points, bands at 320 k-points): 12 s on 16 vCPUs (AMD EPYC).", "BoltzTraP2, band interpolation and Boltzmann transport, 2 runs (6 atoms, 6 bands): 16 s (56 irreducible k-points) and 18 s (120 irreducible k-points) on 4 vCPUs (Intel Xeon).", "Together these used 7.7 vCPU-minutes."]}}